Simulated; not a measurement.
{"formula": "Sc3As2Te", "space_group": "I4/mmm", "property": "electric field gradients and quadrupole couplings", "method": {"name": "r²SCAN", "program": "dft", "known_error": "In our tests on 74 crystals, 83 quadrupole couplings of various elements lay typically 10% from the measured ones, and within 25% four times in five, though small ones can be far off."}, "notes": ["The gradients are for atoms at rest. Vzz is the tensor's principal value of largest size. A coupling is the size of eQVzz/h, for the isotope's tabulated quadrupole moment Q (Stone, IAEA, INDC(NDS)-0833, 2021). A site's number counts its element's sites in the structure's order.", "Spin–orbit coupling is left out, which can move the gradients at and beside Te. In our tests it moved some heavy elements' by next to nothing, and Bi's in Bi₂Se₃ by over half."], "caution": "Some of these results are doubtful; see the notes after them.", "values": {"sites": {"Sc1": {"Vzz_1e21_V_per_m2": -1.33, "asymmetry": 0.0, "isotope": "45Sc", "quadrupole_coupling_size_MHz": 7.09, "highest_NQR_line_MHz": 1.52}, "Sc2": {"Vzz_1e21_V_per_m2": 0.08, "asymmetry": 0.0, "isotope": "45Sc", "quadrupole_coupling_size_MHz": 0.409, "highest_NQR_line_MHz": 0.088}, "As": {"Vzz_1e21_V_per_m2": -2.8, "asymmetry": 0.0, "Vzz_axis": "along c (towards a neighbouring Sc)", "isotope": "75As", "quadrupole_coupling_size_MHz": 21.1, "highest_NQR_line_MHz": 10.5}, "Te": {"Vzz_1e21_V_per_m2": 2.25, "asymmetry": 0.0}}}, "structure": {"cell": {"a": 3.979, "c": 16.777}, "sites": [["Sc", "2a", 0, 0, 0], ["Sc", "4e", 0, 0, 0.3234], ["As", "4e", 0, 0, 0.1644], ["Te", "2b", 0, 0, 0.5]], "relaxed_in": "r²SCAN", "starting_structure": "a calculated one from the Alexandria database"}, "ground_state": {"method": "r²SCAN", "program": "dft", "energy_above_hull_meV_per_atom": 89, "magnetic_order": "none"}, "notes_on_the_results": {"notes": ["By Löwdin's projections, As's p orbital along the axis of Vzz holds 1.41 electrons, and the two across it 1.40 each on average. These counts move charge from anions to cations, so they compare only between sites with like neighbours, and to about 0.03 electron. In our tests an imbalance of under 0.2 electron followed the gradient poorly.", "At Sc1, Sc2 and Te, a coarser mesh of k-points may change the gradient by up to a quarter, or by 0.04 × 10²¹ V/m² where it is small.", "The remaining notes are on the crystal's structure and ground state.", "The crystal lies 89 meV per atom above another structure of this formula, one built by analogy with a form of Sc₃P₂Te, in space group P6_3/mmc."]}, "run_times": {"this_property": ["r²SCAN single point with electric field gradients (6 atoms, 3,087 k-points): 11 s on 16 vCPUs (AMD EPYC).", "r²SCAN single point with electric field gradients (6 atoms, 1,600 k-points): 26 s on 4 vCPUs (AMD EPYC).", "r²SCAN single point (6 atoms, 675 k-points): 15 s on 4 vCPUs (AMD EPYC).", "Together these used 5.7 vCPU-minutes."]}}